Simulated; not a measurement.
{"formula": "Y3ZnAl", "space_group": "Cmcm", "property": "relaxed structure and formation energy", "method": {"name": "r²SCAN", "program": "dft", "known_error": "On alloys and other crystals with few anions or none in our tests, it missed measured formation enthalpies by 0.05 eV per atom and volumes by 1.5% on average. Its competing phases and elements may have used any of our builds. Put on one zero, their energies agreed within 0.13 meV per atom in nine of ten, but about one magnetic run in fifty ended in another state."}, "notes": ["A learned potential took the relaxation's first steps, and DFT finished it. No distortion of lower symmetry was looked for, except any that an order of spins or orbitals brings, so the crystal may be unstable against one.", "The hull is built from a list of measured and predicted phases of these elements, in the same method. Most of those were relaxed by a learned potential and then loosely by DFT, which in a few left the potential's cell as it was.", "In our tests the cohesive energies of 22 transition metals missed by 0.4 eV per atom on average, and a compound carries its elements' errors in proportion.", "The states at the Fermi level are averaged over about 0.1 eV.", "A label such as Y1 counts that element's sites, in the structure's order.", "The formation energy is relative to hcp Y (ferromagnetic in r²SCAN, unlike the real metal; the moments lower that metal by about 40 meV per Y atom), hcp Zn and fcc Al.", "Our list of phases has no other structure of this formula, so none was compared."], "caution": "Some of these results are doubtful; see the notes after them.", "values": {"formation_energy_eV_per_atom": -0.332, "energy_above_hull_meV_per_atom": 27, "cohesive_energy_eV_per_atom": 3.82, "band_gap_eV": 0.0, "states_at_fermi_level_per_eV_per_atom": 0.63, "unenhanced_sommerfeld_coefficient_mJ_per_K2_per_mol_of_atoms": 1.48, "density_g_per_cm3": 4.7, "volume_Å3_per_atom": 25.39, "magnetic_order": "antiferromagnetic", "kind_of_order_is_decided_in_this_method": true, "net_moment_μB_per_formula_unit": 0.0, "dimensions_of_bonding": 3, "is_polar": false, "nearest_neighbours_Å": {"Y–Al": 3.1, "Y–Zn": 3.11}, "neighbours": {"Y1": "2 Zn at 3.11 Å, 2 Al at 3.14 Å and 9 Y (1 at 3.59, 4 at 3.60 and 4 at 3.64 Å)", "Y2": "4 Al (2 at 3.10 and 2 at 3.11 Å), 4 Zn (2 at 3.11 and 2 at 3.13 Å) and 6 Y (2 at 3.59 and 4 at 3.60 Å)", "Y3": "2 Al at 3.11 Å, 2 Zn at 3.11 Å and 9 Y at 3.59 to 3.67 Å", "Zn": "8 Y (6 at 3.11 and 2 at 3.13 Å)", "Al": "8 Y (2 at 3.10, 4 at 3.11 and 2 at 3.14 Å)"}, "shortest_distances_of_other_pairs_Å": {"Zn–Al": 3.58}, "lowest_mixture_of_other_formulas": [{"formula": "Y3Al2", "space_group": "I4/mcm", "share_of_atoms": 0.5, "formation_energy_eV_per_atom": -0.4, "structure_is_by_analogy": true}, {"formula": "Y2Zn", "space_group": "Pnma", "share_of_atoms": 0.3, "formation_energy_eV_per_atom": -0.273, "structure_is_from": "OQMD"}, {"formula": "YZn", "space_group": "Pm-3m", "share_of_atoms": 0.2, "formation_energy_eV_per_atom": -0.385, "structure_is_from": "the Materials Project"}], "energy_above_that_mixture_meV_per_atom": 27}, "structure": {"cell": {"a": 5.074, "b": 19.58, "c": 5.111}, "sites": [["Y", "4c", 0, 0.0661, 0.25], ["Y", "4c", 0, 0.2496, 0.25], ["Y", "4c", 0, 0.4328, 0.25], ["Zn", "4c", 0, 0.6582, 0.25], ["Al", "4c", 0, 0.8409, 0.25]], "relaxed_in": "r²SCAN", "before_relaxation": {"source": "a calculated one from the Alexandria database", "space_group": "Cmcm", "cell": {"a": 5.064, "b": 19.914, "c": 5.063}, "sites": [["Y", "4c", 0, 0.0684, 0.25], ["Y", "4c", 0, 0.2499, 0.25], ["Y", "4c", 0, 0.4309, 0.25], ["Zn", "4c", 0, 0.6602, 0.25], ["Al", "4c", 0, 0.8399, 0.25]]}}, "notes_on_the_results": {"notes": ["The relaxed crystal is itself among the listed phases, one from Alexandria.", "Only some starts reach its moments, and DFT often gives such a metal moments that the real one lacks, so this one's may not be real.", "Against the structure on which the magnetic orders were first compared, the lowest one's relaxation strains the crystal by up to 1.8% and shifts atoms by up to 0.07 Å."]}, "run_times": {"relaxation_and_ground_state": ["The learned potential PET-MAD, first guess at the structure, which DFT may not use (10 atoms): 13 s on 4 vCPUs (Intel Xeon).", "r²SCAN single point, 10 runs (10 atoms): from 8 s (160 k-points, light settings) to 33 s (128 k-points, spin-polarised, light settings) on 4 vCPUs (AMD EPYC), summing to 3.4 min.", "r²SCAN single point, 5 runs (20 atoms): from 8 s (80 k-points, light settings) to 44 s (80 k-points, spin-polarised, light settings) on 16 vCPUs (AMD EPYC), summing to 2.5 min.", "r²SCAN relaxation, 2 runs (6 steps): 11 s (10 atoms, 144 k-points) and 47 s (20 atoms, 72 k-points, spin-polarised) on 16 vCPUs (AMD EPYC).", "r²SCAN single point with band energies (20 atoms, 192 k-points, bands at 143 k-points, spin-polarised): 73 s on 16 vCPUs (AMD EPYC).", "Together these used 89 vCPU-minutes."]}}